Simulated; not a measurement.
{"formula": "Fe4S5", "space_group": "P4/n", "property": "magnetic ordering temperature, exchange couplings and magnons", "method": {"name": "r²SCAN linear response, with a classical Monte Carlo", "program": "The DFT code and UppASD 6.0.2"}, "notes": ["These values belong to the calculated collinear order, which may well not be the real one, and another order would have others.", "The spins are turned slightly, with all the electrons free to relax, and the energy is mapped on E = −Σ J e·e over pairs of unit vectors, so a positive J favours parallel spins.", "The model leaves out anisotropy, which can hold a collinear order against a small gain.", "The Curie–Weiss temperature is much rougher than an ordering temperature, and can have the wrong sign where couplings compete.", "A coupling's neighbours are the number of such pairs that an atom of its first site has, on average.", "With the same couplings, quantum spins S would have mean-field and Curie–Weiss temperatures (S + 1)/S times as large as these classical ones.", "The remaining notes are on the crystal's structure and ground state.", "r²SCAN's large moments can open a gap in a chalcogenide or pnictide of Fe, Co or Ni that is really a metal, as FeSe is, though a real gap may also be over twice as wide.", "r²SCAN+rVV10 can choose the wrong magnetic order, or give one to a crystal that really has none."], "caution": "Some of these results are doubtful; see the notes after them.", "structure": {"origin_choice": 2, "cell": {"a": 8.296, "c": 5.254}, "sites": [["Fe", "8g", 0.0406, 0.1562, 0.0148], ["S", "2c", 0.25, 0.25, 0.7689], ["S", "8g", 0.0449, 0.6356, 0.7435]], "relaxed_in": "r²SCAN+rVV10", "starting_structure": "a calculated one from the Alexandria database"}, "values": {"neel_temperature_K": null, "mean_field_temperature_K": null, "curie_weiss_temperature_K": -1870, "model_keeps_the_order": false, "magnon_bandwidth_meV": null, "mean_spins_with_what_they_induce_μB": {"Fe": 3.57}, "chief_couplings": [{"pair": "Fe–Fe", "distance_Å": 2.69, "neighbours": 1, "spins": "opposed", "J_meV": -223.4}, {"pair": "Fe–Fe", "distance_Å": 2.69, "neighbours": 1, "spins": "opposed", "J_meV": -132.1}, {"pair": "Fe–Fe", "distance_Å": 2.69, "neighbours": 1, "spins": "parallel", "J_meV": 43.7}, {"pair": "Fe–Fe", "distance_Å": 3.59, "neighbours": 2, "spins": "half opposed", "J_meV": -52.9}, {"pair": "Fe–Fe", "distance_Å": 3.81, "neighbours": 0.5, "spins": "opposed", "J_meV": -76.3}, {"pair": "Fe–Fe", "distance_Å": 3.81, "neighbours": 0.5, "spins": "opposed", "J_meV": -53.7}, {"pair": "Fe–Fe", "distance_Å": 5.36, "neighbours": 1, "spins": "parallel", "J_meV": -9.2}, {"pair": "Fe–Fe", "distance_Å": 5.36, "neighbours": 1, "spins": "opposed", "J_meV": -0.7}, {"pair": "Fe–Fe", "distance_Å": 5.75, "neighbours": 2, "spins": "half opposed", "J_meV": {"from": -2.5, "to": 0.6}}, {"pair": "Fe–Fe", "distance_Å": 5.87, "neighbours": 6, "spins": "17% opposed", "J_meV": {"from": -3.9, "to": 5.6}}]}, "ground_state": {"method": "r²SCAN+rVV10", "program": "dft", "energy_above_hull_meV_per_atom": 7, "magnetic_order": "antiferromagnetic"}, "notes_on_the_results": {"notes": ["In this calculation it is an insulator.", "All of one atom's couplings add up to: Fe +470 meV. In such a sum each counts as positive where it favours this order. The model fades them out between 7 and 14 Å, and each sum is of the faded ones, though the chief couplings are given whole. Pairs that the crystal's symmetry relates have different couplings in this order, which no Heisenberg model on a rigid lattice would give. One cause may be that the order strains the cell, so that the pairs' lengths differ from those listed by up to 0.09 Å. The couplings are therefore averaged for all but the magnons, and then add up to: Fe +298 meV. In the model, parallel spins lie 391 meV per spin above this order, with the structure held.", "Cooled in UppASD, the model ends in a spiral or canted state, 3.9 meV per spin below this order. That gain is 2.5% of the cooled state's energy. In that state the Fe–Fe pairs at 2.69 Å that are opposed in this order have a mean cosine of −0.46, and the Fe–Fe pairs at 3.59 Å that are parallel in this order have a mean cosine of −0.40.", "In a classical Monte Carlo (UppASD) the cooled state orders at 166 K, against 1180 K in mean field. Since that state isn't the collinear order that was calculated, neither of its temperatures is given as a value. Couplings from small turns may not hold so far from the calculated order, so they suggest only that turning some spins would lower it. In one direction its order has next to no stiffness, since its layers or chains are hardly coupled or since couplings cancel, and a lone layer or chain of such spins never quite orders. So the Monte Carlo's figure is only an estimate: the temperature at which the order spreads across the finite sample that was simulated, or across one of its layers. Whether and where the real crystal orders would depend on its anisotropy and on quantum fluctuations, which are left out.", "The response is on a k-mesh of 48 points, with a smearing of 0.05 eV.", "For Cr, Mn, Fe and Ni, r²SCAN's couplings are usually too strong (judging by Alaei et al., arXiv:2504.15764). Classical spins order too low, which partly hides that in the temperature.", "The remaining notes are on the crystal's structure and ground state.", "Only estimates put some other structures of this formula higher, so one may still be lower. They rest on stored DFT results in the DFT code's r²SCAN, shifted by a fit to the scale of the DFT code's r²SCAN+rVV10. Only the shift depends on structures that a learned potential relaxed.", "In its magnetic order, a distortion strains the crystal by up to 1.6% and shifts atoms by up to 0.05 Å, which is averaged out in the structure that is given."]}, "run_times": {"this_property": ["r²SCAN single point (36 atoms, 24 k-points, spin-polarised, light settings): 14 s on 16 vCPUs (AMD EPYC).", "r²SCAN single point with exchange couplings (36 atoms, 48 k-points, spin-polarised): 14 min on 16 vCPUs (Intel Xeon).", "UppASD, classical Heisenberg Monte Carlo temperature scan with the model's ground state and spin waves (16 spins and 1,980 couplings per cell, supercells of some thousands of spins): 6.7 min on 2 vCPUs (AMD EPYC).", "Together these used 3.9 vCPU-hours."]}}